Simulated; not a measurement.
{"formula": "HgZn3Se4", "space_group": "Pmn2_1", "property": "point defect", "of": {"defect": "interstitial Zn"}, "method": {"name": "HSE06 supercell at one k-point, with the atoms held where r²SCAN+rVV10 left them after a search in PBEsol, and corrected for its size", "program": "VASP 6.6.1, with our DFT code for the band gap and the permittivities, and pydefect 0.10.1 for the correction", "known_error": "This sort of defect wasn't checked systematically, but donors' levels deeper than 0.1 eV were 0.3 eV from measured ones on average, and anion vacancies' 0.5 eV."}, "notes": ["Charges from +2 to 0 were calculated, in a supercell of 48 atoms whose images lie 9.7 Å apart. There, at one mean-value k-point, away from Γ, VASP relaxed seven defect structures with PBEsol, and then, with r²SCAN+rVV10, the best at each charge that the defect held. A relaxation stops, often at its first step in the second functional, once it is predicted to gain under 4 meV more in the first or 8 meV in the second, and that gain is counted. One that runs out of steps may have up to 50 meV left. The size correction (after Kumagai and Oba) uses a static permittivity of 10.9 to 11.7 by axis.", "Only its likeliest places were calculated, so a lower one may have been missed. Only the nearest neighbours are listed, so longer bonds may be left out.", "The remaining notes are on the crystal's structure and ground state.", "Without spin–orbit coupling, a narrow gap in r²SCAN+rVV10 of a compound of Sb, Te, Hg or Tl can be too wide as well as too narrow."], "caution": "Some of these results are doubtful; see the notes after them.", "values": {"host_band_gap_eV": 1.69, "stable_charges": null, "transition_levels": [{"charges": "+2/+1", "above_valence_band_eV": null, "below_conduction_band_eV": null}, {"charges": "+1/0", "above_valence_band_eV": null, "below_conduction_band_eV": null}]}, "structure": {"cell": {"a": 8.127, "b": 7.031, "c": 6.69}, "sites": [["Hg", "2a", 0, 0.1651, 0], ["Zn", "2a", 0, 0.8261, 0.4948], ["Zn", "4b", 0.2495, 0.3357, 0.4927], ["Se", "2a", 0, 0.161, 0.3953], ["Se", "2a", 0, 0.8109, 0.86], ["Se", "4b", 0.2364, 0.6579, 0.3583]], "relaxed_in": "r²SCAN+rVV10", "starting_structure": "a calculated one from the Alexandria database"}, "ground_state": {"method": "r²SCAN+rVV10", "program": "our DFT code", "energy_above_hull_meV_per_atom": 15, "magnetic_order": "none"}, "notes_on_the_results": {"notes": ["VASP then ran HSE06 on four of the defect's structures and on the perfect cell, with the atoms held. Those are the states that were stable in r²SCAN or might become so, and the hybrid hasn't tested any other charge. The valence-band top is the perfect cell's highest level, moved by r²SCAN's step from its k-point to the true top, and the gap of 1.7 eV is HSE06's by our DFT code. These values leave out spin–orbit coupling, which narrows the ground state's gap by 0.10 eV.", "As the Fermi level rises through the gap, the defect's charge seems to go from +2 to +1, then 0. (+2/+1) isn't settled: at a charge of +1, the study in r²SCAN, with self-interaction taken out, traps its electron, and the hybrid binds it less than that study does, and by under 0.6 eV if at all, on a structure from that study. Whatever that state's energy, the charges +2 and 0 cross 1.53 eV above the valence-band top and 0.16 eV below the conduction-band bottom. (+1/0) isn't settled: at a charge of +1, the study in r²SCAN, with self-interaction taken out, traps its electron, and the hybrid binds it less than that study does, and by under 0.6 eV if at all, on a structure from that study. The charge of 0 may not be stable at all, since the state at a charge of +1 may lie lower. No negative state was found to be stable in the gap.", "Counting from the valence-band top, the study from r²SCAN+rVV10's energies, in the same gap, has (+2/+1) at 1.30 eV; (+1/0) at 1.44 eV. That study's energy at a charge of +1 isn't plain r²SCAN's, whose self-interaction tends to spread a carrier. The trapped electron's energy is taken from its orbital, as calculated in the same structure without that carrier. Not all of that study's levels are settled.", "At a charge of +2, it has 3 Se at 2.36 to 2.41 Å, 2 Zn at 2.82 Å and 1 Hg at 2.88 Å. At a charge of 0, it has 4 Se at 2.46 to 2.77 Å and 3 Zn at 2.59 to 2.97 Å.", "With self-interaction taken out, the study in r²SCAN traps an electron 0.40 eV from the conduction-band bottom, at a charge of +1. Methods can differ by half an eV or more on such a carrier, even on one structure.", "No run was made at a negative charge, since the search stops where PBEsol shows no level of the defect's own for more electrons, so such a state isn't ruled out.", "These further numbers aren't settled. A state at a charge of +1 isn't counted, since a carrier is bound less than in r²SCAN with its self-interaction taken out. If it is counted, then by HSE06's own states, at +2, +1 and 0, (+2/+1) lies 0.25 eV below the conduction-band bottom, and (+1/0) lies 0.08 eV below the conduction-band bottom."]}, "run_times": {"this_property": ["Our DFT code, r²SCAN single point, 2 runs (16 atoms): 26 s (36 k-points) and 62 s (96 k-points) on 4 vCPUs (Intel Xeon).", "Our DFT code, r²SCAN single point with band energies (16 atoms, 36 k-points, bands at 72 k-points): 19 s on 16 vCPUs (AMD EPYC).", "Our DFT code, r²SCAN single point with band energies, 2 runs (16 atoms): 12 s (36 k-points, bands at 5 k-points) and 51 s (54 k-points, bands at 4 k-points) on 4 vCPUs.", "Our DFT code, HSE06 single point (16 atoms, 54 k-points): 4.9 min on 16 vCPUs (AMD EPYC).", "Our DFT code, r²SCAN DFPT Γ-point phonons, permittivity and Born charges with their ground state (16 atoms, 72 k-points, 150-point k-mesh for the density and further k-points of its own for the field's response): 16 min on 4 vCPUs (Intel Xeon 6975P-C).", "pydefect, finite-size charge corrections, 15 runs: 2 to 3 s each on 4 vCPUs (AMD EPYC), summing to 35 s.", "Its runs, timed or not, include those on the perfect crystal, and the semilocal search for the defect's structures."]}}